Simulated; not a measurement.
{"formula": "Li2LaAlH8", "space_group": "P-1", "property": "band gap", "method": {"name": "HSE06, without phonons or spin–orbit coupling, but for the values that name the coupling", "program": "dft", "known_error": "In our tests on 150 semiconductors to which it gave 1 to 4 eV, HSE06 missed the measured gap by 0.3 eV on average, and was up to about 1 eV too narrow in ionic ones."}, "notes": ["Coordinates of k are in the reciprocal axes of the conventional cell."], "structure": {"cell": {"a": 4.56, "b": 4.564, "c": 5.799, "alpha": 89.41, "beta": 73.91, "gamma": 86.96}, "sites": [["Li", "2i", 0.448, 0.5211, 0.2461], ["La", "1a", 0, 0, 0], ["Al", "1f", 0.5, 0, 0.5], ["H", "2i", 0.1923, 0.2289, 0.6185], ["H", "2i", 0.2169, 0.4859, 0.0404], ["H", "2i", 0.2808, 0.7263, 0.6357], ["H", "2i", 0.4239, 0.9573, 0.2155]], "relaxed_in": "r²SCAN", "starting_structure": "a calculated one from the Alexandria database"}, "values": {"band_gap_eV": 2.64, "gap_type": "indirect", "valence_top_at": "zone-boundary point k = (0, 0, 0.5)", "conduction_bottom_at": "zone-boundary point k = (0.5, 0, 0.5)", "least_direct_gap_eV": 2.81, "least_direct_gap_at": "Γ", "band_gap_with_spin_orbit_eV": 2.64}, "ground_state": {"method": "r²SCAN", "program": "dft", "energy_above_hull_meV_per_atom": 55, "band_gap_eV": 2.23, "magnetic_order": "none"}, "notes_on_the_results": {"notes": ["Spin–orbit coupling doesn't change the gap in r²SCAN on this structure, and so is taken not to change HSE06's."]}, "run_times": {"this_property": ["HSE06 single point with band energies (12 atoms, 90 k-points, bands at 5 k-points): 12 s on 16 vCPUs (Intel Xeon).", "r²SCAN+SOC single point with band energies (12 atoms, 90 k-points, with a search for the band edges over many further k-points): 11 s on 16 vCPUs (Intel Xeon).", "Together these used 6.1 vCPU-minutes.", "Of these, the runs added for a study of the band edges with spin–orbit coupling (methods run: r²SCAN+SOC) used 2.9 vCPU-minutes.", "A calculation may also rest on runs that weren't added for it."]}}